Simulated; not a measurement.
{"formula": "CaNiAg", "space_group": "Imma", "property": "optical response and colour of a metal", "method": {"name": "r²SCAN", "program": "dft", "known_error": "In our tests on 21 metals, its reflectance near 633 nm missed the measured one by 4 percentage points in the median, but by 19 to 28 in copper, TiN and AuAl₂, and in an earlier test by 38 in VN."}, "notes": ["The spectrum is that of independent particles, without local fields or spin–orbit coupling. The free electrons' damping isn't calculated, but taken as 0.1 eV. The transitions between bands are smeared by 0.1 eV, and their lifetimes, which would smooth peaks and dips, are left out.", "A reflectance is a flat surface's at normal incidence, and the colour is that of its mirror reflection in daylight. They and ε are means over polarisations. The film is free-standing and has that mean ε, and the sunlight is AM1.5G. The sphere is far smaller than the wavelength, and a value for a range is a mean over photon energy. The dip is the lowest clear local minimum from 390 to 750 nm, and its place is only rough.", "r²SCAN puts the filled d bands of Ag too high, so any transitions from them begin too low, in a true metal by some tenths of an eV.", "The lowest plasmon is taken as the first energy at which ε₁ rises through zero with an ε₂ under 2, or under 5 if that zero is sharp. The strongest peak of energy loss can lie far higher. Over 8 eV ε₁ often grazes zero, so the plasmon can be many eV wide, and another zero could have counted. Its energy hasn't been tested against measurement."], "values": {"unscreened_plasma_energy_of_free_electrons_eV": 3.81, "least_unscreened_plasma_energy_over_polarisations_eV": 3.75, "polarisation_of_plasmon_and_onset": "none, as they are those of the mean ε", "lowest_plasmon_eV": 9.41, "interband_onset_eV": null, "reflectance_percent": {"450 nm": 61, "550 nm": 60, "633 nm": 57, "650 nm": 57}, "permittivity_at_633_nm": {"ε1": -3.7, "ε2": 17}, "dip_in_reflectance": {"wavelength_nm": 650, "reflectance_percent": 57}, "interband_ε2": {"0.5 eV": 68, "0.75 eV": 61, "1 eV": 40, "1.25 eV": 29, "1.5 eV": 22, "2 eV": 17, "3 eV": 7.7, "5 eV": 2.9}, "plasmonic_quality_−ε1/ε2_at_633_nm": 0.22, "colour_CIELAB": {"L*": 82, "a*": -1, "b*": -1, "C*": 1}, "sunlight_absorbed_by_an_opaque_piece_percent": 36, "daylight_through_a_10_nm_film_percent": 26, "width_of_hyperbolic_range_eV": 0.0, "absorption_of_a_small_sphere_in_water_um2_per_um3": {"400 to 700 nm": 21, "700 to 1350 nm": 5.3}, "mean_interband_ε2_from_800_to_2500_nm": 44}, "structure": {"cell": {"a": 5.571, "b": 5.304, "c": 7.427}, "sites": [["Ca", "4e", 0, 0.25, 0.6356], ["Ni", "4a", 0, 0, 0], ["Ag", "4c", 0.25, 0.25, 0.25]], "relaxed_in": "r²SCAN", "starting_structure": "a guess, made by putting other elements into a known structure and scaling its cell"}, "ground_state": {"method": "r²SCAN", "program": "dft", "energy_above_hull_meV_per_atom": 103, "magnetic_order": "none"}, "notes_on_the_results": {"notes": ["The free electrons' plasma energy is 3.81 eV (3.9 along a, 3.8 along b and 3.8 along c). The mean ε₁ first rises through zero at 5.43 eV, but with an ε₂ of 2.9 that is too damped to count as a plasmon. With such a loss a zero counts only if its width is under a fifth of its energy, and this one's width is 3.59 eV. The lowest zero that is sharp, or has little loss, is the plasmon at 9.41 eV.", "Up to 8 eV, the mean ε₂ of the transitions between bands has local peaks of 72 at 0.6 eV and 3.4 at 6.9 eV. It is already over 1 at 0.3 eV, the lowest energy that is looked at, so no onset is given. A clear window, in which it stays under 1 just above the plasmon, is looked for only where the plasmon lies under 5 eV.", "At 633 nm, by axis, ε is 0.77 + 20i along a, −5.3 + 16i along b and −6.6 + 15i along c. Depending on the polarisation, it reflects 53% along a, 57% along b and 59% along c, a contrast of 6 points.", "Between 0.5 and 5 eV, a small sphere of it in water absorbs with its most prominent peak at 4.30 eV, where its cross-section for each volume is 143 μm² per μm³ and ε is −2.8 + 2.9i for the polarisation that absorbs most. The sphere's plasmon needs ε₁ near −3.5 and a small ε₂.", "From 4.83 eV to 6.62 eV, ε₁ is negative for one polarisation and positive for another, and that is the widest of several such stretches. But to count as hyperbolic it has to be larger in size than ε₂ in both, and no such range is 0.05 eV wide. Within that stretch it comes nearest at 5.34 eV, where ε is −0.44 + 3.0i along a, 0.42 + 2.8i along b and −0.42 + 2.9i along c."]}, "run_times": {"this_property": ["r²SCAN single point with independent-particle optics (6 atoms, 8×8×8 k-mesh, 101 bands, k·p interpolation between the k-points): 87 s on 4 vCPUs (AMD EPYC)."]}}